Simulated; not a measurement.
{"formula": "CaCoP2O7", "space_group": "P-1", "property": "phonon spectrum", "method": {"name": "harmonic phonons by finite displacements in r²SCAN+U", "program": "The DFT code for the forces and phonopy 4.13 for the interpolation, with our own scripts for the force constants and sums", "known_error": "In our tests of r²SCAN on magnetic insulators, mostly with a U, the highest optical frequency at Γ, without any longitudinal shift, was typically 1% from the measured one and at worst 35% (17 crystals), and the entropy, which lacks the spins' part, up to 22% too low (4)."}, "notes": ["The force constants are from frozen waves at 8 distinct wavevectors, on a superlattice that is at least 12 Å across.", "The LO–TO splitting is from Born charges and ε∞ found by perturbation theory with PBEsol+U, on the crystal as relaxed in PBEsol+U, with a U of 3.32 eV on Co, so the longitudinal modes and the highest frequency are less sure than the rest.", "The optical frequencies at Γ are without the shift of the longitudinal modes.", "The sums over the modes are given whether or not the crystal survives to each temperature, and leave out anharmonicity, thermal expansion and the spins' part.", "An instability between the calculated wavevectors could be missed, as could a weak one to a uniform strain.", "The Debye temperature is that of a Debye spectrum with the same mean frequency, and can lie far from the usual one, which rests on the sound waves.", "The dispersion's lines are in the reciprocal axes of the conventional cell, and run from Γ up to the wave that doubles the primitive cell. A point with * is interpolated, which is least sure for the lowest branches, and can make a real mode imaginary. At ζ = 0 the longitudinal modes have their shift for that direction.", "Wavevectors q are in the reciprocal axes of the conventional cell.", "The remaining notes are on the crystal's structure and ground state.", "A crystal with this formula and space group has been made, but this one began from another, predicted structure, and needn't have the same arrangement of atoms.", "In our tests on oxides, the gap in r²SCAN with a U missed measured ones by 0.5 eV on average, and was about as often too wide as too narrow.", "r²SCAN+U can choose the wrong magnetic order, or give one to a crystal that really has none."], "structure": {"cell": {"a": 6.565, "b": 6.462, "c": 6.544, "alpha": 83.16, "beta": 65.98, "gamma": 87.56}, "sites": [["Ca", "2i", 0.1914, 0.3694, 0.2634], ["Co", "2i", 0.225, 0.8505, 0.9001], ["P", "2i", 0.2544, 0.3585, 0.7666], ["P", "2i", 0.3252, 0.8729, 0.3617], ["O", "2i", 0.1326, 0.1777, 0.9474], ["O", "2i", 0.1383, 0.4383, 0.6179], ["O", "2i", 0.1509, 0.8786, 0.6008], ["O", "2i", 0.2565, 0.7643, 0.2071], ["O", "2i", 0.3025, 0.5268, 0.8869], ["O", "2i", 0.4328, 0.0857, 0.2514], ["O", "2i", 0.482, 0.27, 0.6009]], "relaxed_in": "r²SCAN+U (U = 2.3 eV on Co)", "starting_structure": "a calculated one from the Open Quantum Materials Database"}, "values": {"has_imaginary_modes": false, "highest_frequency_cm-1": 1233, "optical_frequencies_at_gamma_cm-1": [76, 107, 111, 121, 124, 135, 146, 167, 167, 175, 178, 184, 193, 204, 206, 209, 211, 236, 240, 246, 249, 258, 265, 267, 279, 309, 316, 353, 358, 368, 377, 401, 414, 425, 438, 483, 488, 516, 534, 538, 541, 541, 556, 561, 582, 609, 614, 736, 754, 932, 933, 998, 1025, 1035, 1036, 1052, 1054, 1082, 1106, 1130, 1133, 1169, 1184], "highest_longitudinal_frequency_at_gamma_cm-1": 1232, "frequencies_at_zone_boundary_cm-1": {"q = (1/2, 0, 1/2)": [51, 79, 104, 109, 117, 135, 139, 151, 165, 166, 168, 169, 180, 190, 197, 197, 201, 208, 215, 219, 221, 228, 236, 249, 255, 274, 275, 278, 292, 307, 336, 349, 358, 379, 411, 413, 439, 440, 492, 495, 517, 522, 529, 541, 560, 572, 574, 584, 608, 612, 746, 752, 930, 942, 1002, 1023, 1039, 1042, 1052, 1059, 1082, 1086, 1144, 1154, 1190, 1229], "q = (1/2, 0, 0)": [70, 78, 84, 92, 115, 122, 131, 132, 142, 150, 160, 166, 176, 181, 187, 194, 197, 197, 213, 227, 232, 232, 236, 250, 250, 255, 266, 274, 312, 316, 345, 348, 378, 387, 407, 420, 441, 442, 485, 490, 511, 526, 539, 541, 548, 558, 584, 588, 616, 616, 744, 750, 939, 967, 1003, 1013, 1037, 1051, 1055, 1056, 1087, 1128, 1129, 1146, 1179, 1191], "q = (0, 1/2, 0)": [75, 76, 85, 97, 102, 116, 120, 141, 146, 153, 160, 168, 170, 180, 181, 187, 187, 194, 210, 218, 224, 234, 242, 257, 270, 273, 276, 281, 314, 318, 347, 369, 371, 377, 412, 415, 425, 430, 481, 491, 522, 525, 530, 547, 549, 559, 587, 588, 612, 614, 738, 753, 933, 941, 1010, 1019, 1033, 1039, 1046, 1081, 1115, 1118, 1131, 1157, 1173, 1187], "q = (0, 0, 1/2)": [77, 79, 82, 92, 101, 122, 137, 149, 155, 158, 164, 166, 178, 190, 195, 202, 203, 212, 227, 227, 230, 234, 247, 251, 264, 267, 274, 275, 294, 295, 348, 361, 370, 388, 406, 413, 424, 427, 490, 496, 522, 532, 532, 538, 552, 556, 567, 577, 610, 619, 748, 748, 942, 942, 1004, 1013, 1035, 1039, 1056, 1065, 1078, 1082, 1150, 1153, 1202, 1224], "q = (1/2, 1/2, 1/2)": [82, 84, 103, 108, 108, 128, 139, 142, 143, 154, 160, 162, 172, 179, 192, 192, 207, 212, 215, 229, 233, 236, 247, 257, 260, 265, 278, 288, 289, 295, 345, 356, 361, 382, 408, 416, 442, 446, 486, 494, 516, 521, 531, 538, 547, 565, 575, 577, 615, 616, 736, 759, 937, 939, 1009, 1024, 1035, 1045, 1045, 1052, 1084, 1084, 1147, 1164, 1180, 1226], "q = (1/2, 1/2, 0)": [84, 84, 88, 88, 103, 116, 124, 126, 144, 149, 149, 166, 172, 188, 192, 197, 200, 210, 212, 214, 230, 233, 240, 245, 248, 261, 274, 278, 308, 320, 341, 358, 379, 387, 402, 425, 436, 440, 480, 494, 517, 517, 533, 535, 557, 561, 571, 580, 618, 623, 739, 754, 952, 952, 993, 1021, 1035, 1042, 1049, 1069, 1092, 1122, 1132, 1156, 1174, 1190], "q = (0, 1/2, 1/2)": [85, 85, 98, 116, 131, 136, 139, 141, 143, 156, 158, 164, 178, 182, 189, 200, 202, 209, 221, 222, 224, 226, 243, 250, 253, 259, 277, 285, 299, 310, 357, 359, 383, 385, 409, 411, 426, 427, 483, 487, 517, 526, 537, 539, 546, 567, 569, 582, 613, 617, 744, 750, 943, 951, 993, 1020, 1033, 1038, 1050, 1051, 1084, 1086, 1157, 1178, 1191, 1204]}, "dispersion_cm-1": {"(ζ, 0, 0)": {"ζ = 0": [0, 0, 0, 76, 107, 114, 121, 135, 140, 146, 167, 172, 177, 178, 184, 193, 206, 209, 209, 217, 236, 240, 249, 258, 258, 267, 279, 280, 310, 316, 353, 358, 371, 377, 401, 414, 425, 440, 483, 490, 516, 537, 541, 541, 556, 561, 582, 592, 611, 614, 736, 754, 933, 961, 998, 1025, 1036, 1052, 1054, 1062, 1082, 1128, 1133, 1144, 1178, 1184], "ζ = 1/4*": [37, 55, 65, 93, 103, 119, 129, 134, 143, 146, 160, 165, 171, 181, 192, 195, 201, 206, 217, 220, 226, 235, 242, 248, 258, 264, 271, 283, 311, 316, 350, 353, 366, 388, 404, 419, 434, 439, 486, 488, 513, 533, 537, 542, 554, 558, 582, 591, 613, 616, 740, 752, 936, 964, 1000, 1020, 1036, 1051, 1056, 1059, 1085, 1128, 1131, 1145, 1178, 1188], "ζ = 1/2": [70, 78, 84, 92, 115, 122, 131, 132, 142, 150, 160, 166, 176, 181, 187, 194, 197, 197, 213, 227, 232, 232, 236, 250, 250, 255, 266, 274, 312, 316, 345, 348, 378, 387, 407, 420, 441, 442, 485, 490, 511, 526, 539, 541, 548, 558, 584, 588, 616, 616, 744, 750, 939, 967, 1003, 1013, 1037, 1051, 1055, 1056, 1087, 1128, 1129, 1146, 1179, 1191]}, "(0, ζ, 0)": {"ζ = 0": [0, 0, 0, 76, 107, 113, 121, 131, 135, 146, 167, 168, 178, 181, 184, 194, 204, 206, 209, 211, 240, 245, 249, 258, 262, 266, 279, 287, 316, 325, 353, 358, 368, 377, 401, 415, 425, 438, 483, 488, 516, 536, 539, 541, 547, 561, 582, 584, 609, 614, 737, 754, 933, 934, 1011, 1025, 1036, 1038, 1054, 1082, 1100, 1122, 1133, 1142, 1183, 1184], "ζ = 1/4*": [43, 53, 75, 89, 99, 113, 125, 134, 140, 144, 160, 169, 173, 181, 183, 193, 194, 204, 210, 221, 226, 240, 245, 256, 264, 272, 278, 286, 316, 319, 351, 365, 370, 377, 406, 415, 426, 435, 481, 490, 517, 533, 534, 541, 551, 560, 584, 586, 611, 614, 737, 753, 933, 938, 1010, 1024, 1034, 1039, 1048, 1081, 1108, 1120, 1131, 1150, 1178, 1187], "ζ = 1/2": [75, 76, 85, 97, 102, 116, 120, 141, 146, 153, 160, 168, 170, 180, 181, 187, 187, 194, 210, 218, 224, 234, 242, 257, 270, 273, 276, 281, 314, 318, 347, 369, 371, 377, 412, 415, 425, 430, 481, 491, 522, 525, 530, 547, 549, 559, 587, 588, 612, 614, 738, 753, 933, 941, 1010, 1019, 1033, 1039, 1046, 1081, 1115, 1118, 1131, 1157, 1173, 1187]}, "(0, 0, ζ)": {"ζ = 0": [0, 0, 0, 76, 107, 113, 121, 124, 135, 146, 167, 168, 178, 178, 184, 201, 206, 209, 209, 226, 237, 240, 248, 249, 258, 265, 270, 279, 316, 340, 353, 362, 369, 377, 401, 419, 425, 438, 483, 498, 516, 536, 540, 541, 547, 556, 561, 582, 612, 614, 742, 754, 933, 938, 1003, 1025, 1036, 1037, 1053, 1054, 1082, 1113, 1133, 1162, 1184, 1220], "ζ = 1/4*": [42, 55, 81, 93, 104, 108, 122, 140, 145, 154, 164, 170, 177, 179, 184, 204, 205, 215, 215, 230, 233, 238, 244, 249, 251, 264, 273, 277, 306, 329, 350, 362, 370, 382, 404, 417, 424, 434, 486, 497, 519, 533, 537, 539, 549, 560, 562, 580, 611, 617, 744, 752, 937, 940, 1002, 1021, 1035, 1038, 1052, 1062, 1079, 1096, 1145, 1155, 1195, 1222], "ζ = 1/2": [77, 79, 82, 92, 101, 122, 137, 149, 155, 158, 164, 166, 178, 190, 195, 202, 203, 212, 227, 227, 230, 234, 247, 251, 264, 267, 274, 275, 294, 295, 348, 361, 370, 388, 406, 413, 424, 427, 490, 496, 522, 532, 532, 538, 552, 556, 567, 577, 610, 619, 748, 748, 942, 942, 1004, 1013, 1035, 1039, 1056, 1065, 1078, 1082, 1150, 1153, 1202, 1224]}}, "density_of_states": {"bin_width_cm-1": 100, "percent_of_modes": [5, 20, 18, 8, 9, 12, 3, 3, 0, 4, 11, 6, 1]}, "mean_frequency_cm-1": 484, "mean_frequency_by_element_cm-1": {"Ca": 198, "Co": 186, "P": 646, "O": 521}, "debye_temperature_of_the_mean_frequency_K": 928, "widest_gap_cm-1": 170, "branch_groups": [{"branches": 34, "range_cm-1": [0, 391], "kinetic_energy_percent": {"O": 54, "Co": 17, "Ca": 17, "P": 11}}, {"branches": 4, "range_cm-1": [401, 446], "kinetic_energy_percent": {"O": 90}}, {"branches": 2, "range_cm-1": [479, 498], "kinetic_energy_percent": {"O": 88, "P": 11}}, {"branches": 10, "range_cm-1": [511, 623], "kinetic_energy_percent": {"O": 75, "P": 23}}, {"branches": 2, "range_cm-1": [734, 759], "kinetic_energy_percent": {"O": 53, "P": 46}}, {"branches": 2, "range_cm-1": [929, 971], "kinetic_energy_percent": {"O": 83, "P": 17}}, {"branches": 2, "range_cm-1": [993, 1026], "kinetic_energy_percent": {"O": 79, "P": 20}}, {"branches": 10, "range_cm-1": [1033, 1233], "kinetic_energy_percent": {"O": 64, "P": 36}}], "zero_point_energy_meV_per_atom": 89.9, "vibrational_free_energy_meV_per_atom": {"50 K": 90, "100 K": 89, "200 K": 81, "298 K": 67, "600 K": -8, "1000 K": -159}, "vibrational_entropy_J_per_K_mol_atoms": {"50 K": 1.0, "100 K": 4.0, "200 K": 10.8, "298 K": 16.7, "600 K": 30.1, "1000 K": 41.7}, "isochoric_heat_capacity_J_per_K_mol_atoms": {"50 K": 2.3, "100 K": 6.9, "200 K": 12.9, "298 K": 16.5, "600 K": 21.6, "1000 K": 23.6}, "isochoric_specific_heat_at_298_K_J_per_g_K": 0.664, "mean_on_site_force_constant_N_per_m": {"Ca": 117, "Co": 142, "P": 1027, "O": 360}, "rms_displacement_along_one_axis_at_298_K_Å": {"Ca": 0.105, "Co": 0.081, "P": 0.071, "O": 0.094}, "rms_displacement_along_one_axis_at_0_K_Å": {"Ca": 0.053, "Co": 0.043, "P": 0.04, "O": 0.058}, "rms_displacement_by_axis_at_298_K_Å": {"Ca": {"a": 0.121, "b": 0.107, "c": 0.085}, "Co": {"a": 0.079, "b": 0.077, "c": 0.086}, "P": {"a": 0.075, "b": 0.07, "c": 0.068}, "O": {"a": 0.1, "b": 0.092, "c": 0.089}}}, "ground_state": {"method": "r²SCAN+U", "program": "dft", "energy_above_hull_meV_per_atom": 5, "magnetic_order": "antiferromagnetic"}, "notes_on_the_results": {"notes": ["The zone's boundary is listed only where a wave doubles the cell. The softest mode there has 41% of its kinetic energy on O, 28% on Ca, 17% on Co and 15% on P. O moves furthest.", "The forces are those of its calculated antiferromagnetic order at 0 K.", "The remaining notes are on the crystal's structure and ground state.", "The crystal lies 5 meV per atom above another structure of this formula, one built by analogy with a form of CaCuP₂O₇, in space group P2_1/c."]}, "run_times": {"this_property": ["r²SCAN+U single point, 298 runs (spin-polarised): from 19 s (44 atoms, 32 k-points) to 4.3 min (88 atoms, 16 k-points) on 16 vCPUs, summing to 9.4 h.", "PBEsol+U single point, 3 runs (44 atoms, spin-polarised): from 21 s (24 k-points) to 62 s (96 k-points) on 16 vCPUs (Intel Xeon), summing to 1.8 min.", "PBEsol+U search for the lowest filling of the orbitals (44 atoms, 8 k-points, spin-polarised, light settings): 9.3 min on 4 vCPUs (Intel Xeon).", "PBEsol+U relaxation (44 atoms, 24 k-points, spin-polarised, 8 steps): 75 s on 16 vCPUs (Intel Xeon).", "PBEsol+U single point with band energies, 2 runs (44 atoms, 96 k-points, spin-polarised): 96 s (bands at 46 k-points) and 98 s (bands at 91 k-points) on 16 vCPUs (Intel Xeon).", "PBEsol+U DFPT permittivity and Born charges with their ground state (44 atoms, 18 k-points, spin-polarised): 20 min on 16 vCPUs (Intel Xeon).", "phonopy, phonon spectrum and thermal properties from given force constants (22 atoms): 12 s on 4 vCPUs (AMD EPYC).", "phonopy, phonon density of states from given force constants (22 atoms): 6 s on 4 vCPUs (AMD EPYC).", "phonopy, phonon dispersion from given force constants (22 atoms): 2 s on 4 vCPUs (AMD EPYC).", "Together these used 158 vCPU-hours."]}}